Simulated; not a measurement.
{"formula": "Sc4Rh3Al", "space_group": "P4/mmm", "property": "orbital make-up of the electronic states", "method": {"name": "r²SCAN, with Löwdin's projections of the states", "program": "our DFT code", "known_error": "In our tests on 61 crystals, our DFT code and VASP agreed within 0.05 eV on a centre and 1 point on a share nine times in ten, but another choice of orbitals often changes a share by 10 to 60% of itself, and typically moves a centre by 0.1 eV, or by 0.3 for an early metal's d and 0.7 for a metal's p."}, "notes": ["Our DFT code projects the states on free atoms' orbitals, made orthogonal by Löwdin's method, and our own script averages over energy, so counts and shares are approximate.", "A shell's centre is the mean energy of the middle 80% of its filled states, over all its element's atoms, and its marks are the means around their 10% and 90% points. Its count includes its share of the bonds, so a formally empty shell has one too.", "Energies are from the Fermi level, and states are counted down to −12 eV, or −17 for Sc 3d and Al 3p. A shell may have gaps between its marks, so its centre is a mean and needn't be a level. Weight in a distant band can pull a mark far out, and the centre too.", "Densities of states are of both spins, and are converged to about 5%, except beside narrow peaks and in dips. Those at the Fermi level are averaged over about 0.1 eV, so beside a steep edge they take in its tail.", "The rest of the states lies in shells that aren't named, such as most elements' outer s, or in no orbital, as between the atoms. Most metals' empty p shells aren't projected on, so their neighbours' counts and shares take in part of that weight.", "The d shell of Sc is wide enough to take in part of the neighbours' states, so its weight in the filled states and at the Fermi level can be too high."], "values": {"filled_shells": {"Sc 3d": {"electrons_per_atom": 1.8, "centre_eV": -2.39, "lower_mark_eV": -4.1, "upper_mark_eV": -0.5}, "Rh 4d": {"electrons_per_atom": 8.4, "centre_eV": -2.84, "lower_mark_eV": -3.9, "upper_mark_eV": -1.7}, "Al 3p": {"electrons_per_atom": 2.6, "centre_eV": -2.5, "lower_mark_eV": -4.4, "upper_mark_eV": -0.5}}, "states_at_the_fermi_level_per_eV_per_atom": 0.48, "mean_states_per_eV_per_atom_in_ranges_from_the_fermi_level": {"−1.5 to 0 eV": 0.48, "−0.3 to 0 eV": 0.43, "0 to 0.3 eV": 0.5, "0 to 1.5 eV": 0.86}, "shares_at_the_fermi_level_percent": {"Sc 3d": 42, "Rh 4d": 31, "Al 3p": 9, "the rest": 17}, "states_at_the_fermi_level_per_eV_per_atom_of_its_element": {"Sc 3d": 0.41, "Rh 4d": 0.4, "Al 3p": 0.36}}, "structure": {"cell": {"a": 4.567, "c": 6.622}, "sites": [["Sc", "4i", 0, 0.5, 0.2409], ["Rh", "1a", 0, 0, 0], ["Rh", "1b", 0, 0, 0.5], ["Rh", "1c", 0.5, 0.5, 0], ["Al", "1d", 0.5, 0.5, 0.5]], "relaxed_in": "r²SCAN", "starting_structure": "a calculated one from the Alexandria database"}, "ground_state": {"method": "r²SCAN", "program": "our DFT code", "energy_above_hull_meV_per_atom": 58, "magnetic_order": "none"}, "notes_on_the_results": {"notes": ["Within 1.5 eV of the Fermi level the density of states, per eV and atom and averaged over about 0.1 eV, is highest (1.32) at +1.40 eV. Within 1.5 eV of the Fermi level it is lowest (0.35) at −1.10 eV."]}, "run_times": {"this_property": ["Our DFT code, r²SCAN single point with density of states (8 atoms, 384 k-points, 2,250-point k-mesh for the density of states): 15 s on 16 vCPUs (AMD EPYC)."]}}